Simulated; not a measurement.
{"formula": "Ca2NiGe", "space_group": "R3m", "property": "Bader charges", "method": {"name": "r²SCAN+rVV10, with Bader's analysis of the density", "program": "our DFT code", "known_error": "In our tests on over 100 crystals, our DFT code's and VASP's mean charges of an element differed by 0.01 e in the median, and by about 0.3 e at most, in perchlorates, where our DFT code's match a calculation with all the electrons."}, "notes": ["A Bader charge is not an oxidation state: in a salt it's usually smaller, and in an alloy it also counts how the atoms share the space.", "Our own script averages the atoms' charges, and gives any maximum of the density on a bond between two like atoms of a non-metal or metalloid to those atoms.", "Electrons between the atoms, as in an electride, count as an atom's unless the density has a maximum there."], "structure": {"cell": {"a": 4.078, "c": 22.385}, "sites": [["Ca", "3a", 0, 0, 0], ["Ca", "3a", 0, 0, 0.1696], ["Ni", "3a", 0, 0, 0.4177], ["Ge", "3a", 0, 0, 0.7516]], "relaxed_in": "r²SCAN+rVV10", "starting_structure": "a calculated one from the Alexandria database"}, "values": {"mean_charges_e": {"Ca": 1.04, "Ni": -0.9, "Ge": -1.18}, "mean_basin_volumes_Å3": {"Ca": 26.4, "Ni": 23.9, "Ge": 30.8}}, "ground_state": {"method": "r²SCAN+rVV10", "program": "our DFT code", "energy_above_hull_meV_per_atom": 92, "magnetic_order": "none"}, "run_times": {"this_property": ["Our DFT code, r²SCAN+rVV10 single point with Bader charges (4 atoms, 2,048 k-points): 50 s on 4 vCPUs (AMD EPYC)."]}}